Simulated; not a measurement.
{"formula": "ZnZr4N3", "space_group": "P6_3/mmc", "property": "orbital make-up of the electronic states", "method": {"name": "r²SCAN, with Löwdin's projections of the states", "program": "our DFT code", "known_error": "In our tests on 61 crystals, our DFT code and VASP agreed within 0.05 eV on a centre and 1 point on a share nine times in ten, but another choice of orbitals often changes a share by 10 to 60% of itself, and typically moves a centre by 0.1 eV, or by 0.3 for an early metal's d and 0.7 for a metal's p."}, "notes": ["Our DFT code projects the states on free atoms' orbitals, made orthogonal by Löwdin's method, and our own script averages over energy, so counts and shares are approximate.", "A shell's centre is the mean energy of the middle 80% of its filled states, over all its element's atoms, and its marks are the means around their 10% and 90% points. Its count includes its share of the bonds, so a formally empty shell has one too.", "What a shell has below the lowest energy that is counted, as in the 2s bands of N, O and F, is left out, so its count can be short.", "In our tests against measurement (in arXiv:1505.05245 and arXiv:2007.11150), r²SCAN put the d states of Zn and Cd 1.6 to 3.2 eV too high.", "Energies are from the Fermi level, and states are counted down to −12 eV, or −17 for Zn 3d. A shell may have gaps between its marks, so its centre is a mean and needn't be a level. Weight in a distant band can pull a mark far out, and the centre too.", "Densities of states are of both spins, and are converged to about 5%, except beside narrow peaks and in dips. Those at the Fermi level are averaged over about 0.1 eV, so beside a steep edge they take in its tail.", "The rest of the states lies in shells that aren't named, such as most elements' outer s, or in no orbital, as between the atoms. Most metals' empty p shells aren't projected on, so their neighbours' counts and shares take in part of that weight."], "structure": {"cell": {"a": 3.258, "c": 24.582}, "sites": [["Zn", "2c", "1/3", "2/3", 0.25], ["Zr", "4e", 0, 0, 0.1584], ["Zr", "4f", "1/3", "2/3", 0.0554], ["N", "2a", 0, 0, 0], ["N", "4f", "1/3", "2/3", 0.6074]], "relaxed_in": "r²SCAN", "starting_structure": "a calculated one from the Open Quantum Materials Database"}, "values": {"filled_shells": {"Zn 3d": {"electrons_per_atom": 9.9, "centre_eV": -6.75, "lower_mark_eV": -6.9, "upper_mark_eV": -6.6}, "Zr 4d": {"electrons_per_atom": 2.7, "centre_eV": -3.21, "lower_mark_eV": -6.2, "upper_mark_eV": -0.4}, "N 2p": {"electrons_per_atom": 4.1, "centre_eV": -5.22, "lower_mark_eV": -6.5, "upper_mark_eV": -3.7}}, "states_at_the_fermi_level_per_eV_per_atom": 0.41, "mean_states_per_eV_per_atom_in_ranges_from_the_fermi_level": {"−1.5 to 0 eV": 0.48, "−0.3 to 0 eV": 0.41, "0 to 0.3 eV": 0.34, "0 to 1.5 eV": 0.38}, "shares_at_the_fermi_level_percent": {"Zr 4d": 80, "N 2p": 8, "Zn 3d": 1, "the rest": 11}, "states_at_the_fermi_level_per_eV_per_atom_of_its_element": {"Zn 3d": 0.027, "Zr 4d": 0.65, "N 2p": 0.084}}, "ground_state": {"method": "r²SCAN", "program": "our DFT code", "energy_above_hull_meV_per_atom": 62, "magnetic_order": "none"}, "notes_on_the_results": {"notes": ["Within 1.5 eV of the Fermi level the density of states, per eV and atom and averaged over about 0.1 eV, is highest (0.75) at −1.10 eV. It stays above half of that from −1.48 to −0.93 eV. Within 1.5 eV of the Fermi level it is lowest (0.22) at +0.40 eV."]}, "run_times": {"this_property": ["Our DFT code, r²SCAN single point with density of states (16 atoms, 507 k-points, 1,587-point k-mesh for the density of states): 21 s on 16 vCPUs (AMD EPYC)."]}}